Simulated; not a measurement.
{"formula": "CuInHfS4", "space_group": "Imma", "property": "point defect", "of": {"defect": "Mg on In's site"}, "method": {"name": "HSE06 supercell at one k-point, with the atoms held where r²SCAN left them after a search in PBEsol, and corrected for its size", "program": "VASP 6.6.1, with our DFT code for the band gap and the permittivities, and pydefect 0.10.1 for the correction"}, "notes": ["Charges from +1 to −1 were calculated, in a supercell of 56 atoms whose images lie 10.4 Å apart. There, at one mean-value k-point, away from Γ, VASP relaxed eight defect structures with PBEsol, and then, with r²SCAN, the best at each charge that the defect held. A relaxation stops, often at its first step in the second functional, once it is predicted to gain under 4 meV more in the first or 8 meV in the second, and that gain is counted. One that runs out of steps may have up to 50 meV left. The size correction (after Kumagai and Oba) uses a static permittivity of 16 to 31 by axis, from our DFT code's perturbation theory with r²SCAN. That functional gives this crystal a direct gap of only 0.54 eV, so the permittivity is a rough one, from a coarse k-mesh that avoids the points of high symmetry.", "Only the nearest neighbours are listed, so longer bonds may be left out.", "A shallow level's depth isn't the hybrid's own, since the model takes its mass and permittivity from the study in r²SCAN.", "The remaining notes are on the crystal's structure and ground state.", "r²SCAN puts Cu's and Ag's filled d levels too high, so such a compound's gap is typically 0.6 to 1.1 eV too narrow, and can close."], "caution": "Some of these results are doubtful; see the notes after them.", "values": {"host_band_gap_eV": 1.3, "stable_charges": [0, -1], "transition_levels": [{"charges": "0/-1", "above_valence_band_eV": 0.02, "below_conduction_band_eV": 1.28, "kind": "shallow acceptor"}]}, "structure": {"cell": {"a": 7.321, "b": 7.398, "c": 10.643}, "sites": [["Cu", "4e", 0, 0.25, 0.6203], ["In", "4a", 0, 0, 0], ["Hf", "4c", 0.25, 0.25, 0.25], ["S", "8h", 0, 0.0093, 0.2546], ["S", "8i", 0.2469, 0.25, 0.0085]], "relaxed_in": "r²SCAN", "starting_structure": "a calculated one from the Alexandria database"}, "ground_state": {"method": "r²SCAN", "program": "our DFT code", "energy_above_hull_meV_per_atom": 26, "magnetic_order": "none"}, "notes_on_the_results": {"notes": ["VASP then ran HSE06 on two of the defect's structures and on the perfect cell, with the atoms held. Those are the states that were stable in r²SCAN or might become so, and the hybrid hasn't tested any other charge. The valence-band top is the perfect cell's highest level, moved by r²SCAN's step from its k-point to the true top, and the gap of 1.3 eV is HSE06's by our DFT code. These values leave out spin–orbit coupling, which hardly changes the ground state's gap.", "As the Fermi level rises through the gap, the defect's charge goes from 0 to −1. (0/−1) is shallow: no deeper state of its hole was found, and a hydrogen-like model with a calculated band mass of 0.61 free-electron masses binds it by roughly 0.018 eV. No positive state was found to be stable in the gap.", "Counting from the valence-band top, the study from r²SCAN's energies, in the same gap, has (0/−1) shallow, about 0.018 eV from the valence-band top by a hydrogen-like model.", "At a charge of −1, it has 6 S at 2.54 to 2.68 Å, where In had 6 S at 2.59 to 2.71 Å.", "In HSE06 some of the charge is in a band at a charge of 0, so that state is left out.", "These further numbers aren't settled. A state at a charge of 0 isn't counted, since some of the charge is in a band. If it is counted, then by HSE06's own states, at 0 and −1, (0/−1) lies 0.07 eV above the valence-band top. The energy of so spread a hole depends on the cell. At its one k-point, the perfect crystal's highest filled level lies 0.15 eV below the valence-band top, and the hole gains up to 0.11 eV by exchange with itself."], "on_the_method": {"known_error": "Only two deep acceptors' levels were checked, which were 0.06 and 0.13 eV deeper than measured."}}, "run_times": {"this_property": ["Our DFT code, r²SCAN single point (14 atoms, 45 k-points): 16 s on 4 vCPUs (Intel Xeon).", "Our DFT code, HSE06 single point (14 atoms, 4×4×4 k-mesh): 1.7 min on 16 vCPUs (Intel Xeon).", "Our DFT code, r²SCAN single point with band energies (14 atoms, 4×4×4 k-mesh, bands at 4 k-points): 14 s on 4 vCPUs (Intel Xeon).", "Our DFT code, r²SCAN DFPT permittivity and Born charges with their ground state (14 atoms, 3×3×3 k-mesh): 4.8 min on 16 vCPUs (Intel Xeon).", "Our DFT code, r²SCAN DFPT Γ-point phonons with their ground state (14 atoms, 3×3×3 k-mesh): 13 min on 16 vCPUs (Intel Xeon).", "pydefect, finite-size charge corrections, 8 runs: 2 to 3 s each on 4 vCPUs, summing to 18 s.", "Its runs, timed or not, include those on the perfect crystal, and the semilocal search for the defect's structures."]}}